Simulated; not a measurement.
{"formula": "K2Ca(CO3)2", "space_group": "R-3m", "property": "relaxed structure and ground state", "method": {"name": "revPBE", "program": "dft", "in_general": "The crystal is relaxed with density functional theory in a plane-wave PAW code, using revPBE, a GGA functional, with spin. DFT starts from a learned potential's guess (PET-MAD or PET-OMat) where that lies near the starting structure, and from the starting structure too where the guess goes far. A few collinear magnetic orders are tried wherever a moment survives, and the relaxation keeps the starting symmetry unless such an order lowers it. All this is at 0 K, for perfectly ordered crystals, without zero-point energy, spin–orbit coupling, a Hubbard U or long-range dispersion forces."}, "structure": {"cell": {"a": 5.505, "c": 19.372}, "sites": [["K", "6c", 0, 0, 0.2146], ["Ca", "3a", 0, 0, 0], ["C", "6c", 0, 0, 0.4081], ["O", "18h", 0.1366, 0.8634, 0.5913]], "relaxed_in": "revPBE", "starting_structure": "a measured one from the Crystallography Open Database", "before_relaxation": {"space_group": "R-3m", "cell": {"a": 5.382, "c": 18.156}, "sites": [["K", "6c", 0, 0, 0.2093], ["Ca", "3a", 0, 0, 0], ["C", "6c", 0, 0, 0.4117], ["O", "18h", 0.1378, 0.8622, 0.5875]]}}, "values": {"volume_Å3_per_atom": 15.41, "density_g_per_cm3": 2.33, "formation_energy_eV_per_atom": -1.904, "band_gap_eV": 4.29, "least_direct_gap_eV": 4.29, "magnetic_order": "none"}, "measured": ["Measured at an unlisted temperature: a = 5.382 Å and c = 18.156 Å (Effenberger and Langhof, Acta Crystallographica C, 1984; COD 9016684). The relaxed volume is 11.6% larger. In the measured cell, the relaxed fractional coordinates put every atom within 0.10 Å of its measured place."], "notes_on_the_results": {"notes": ["Relaxed K₂Ca(CO₃)₂: space group R-3m, 11 atoms in the primitive cell, 15.41 Å³ per atom, 2.33 g/cm³", "Neighbours: K has 9 O (6 at 2.89 and 3 at 3.29 Å). Ca has 6 O at 2.38 Å [CaO₆ octahedron, angles 86 to 94°]. C has 3 O at 1.30 Å. O has 1 C at 1.30 Å, 1 Ca at 2.38 Å and 3 K (2 at 2.89 and 1 at 3.29 Å). The shortest K–C distance is 3.29 Å, K–K 3.68 Å and K–Ca 3.92 Å.", "The strongest bonds, judged by their lengths, form a three-dimensional network, which would be layers without the K–O bonds of 3.29 Å or more.", "Formation energy: −1.904 eV per atom, from bcc K (space group Im-3m), fcc Ca (space group Fm-3m), graphite (space group P6_3/mmc) and O₂ molecules.", "Magnetism: no moments survive from a start with parallel spins.", "Band gap (revPBE): 4.29 eV, direct, at Γ."]}, "run_times": {"this_calculation": ["revPBE single point, 2 runs (11 atoms): 4 s (108 k-points, spin-polarised) and 4 s (245 k-points) on 4 vCPUs (AMD EPYC).", "revPBE relaxation, 2 runs (11 atoms): 4 s (4×4×4 k-mesh, 2 steps) and 6 s (108 k-points, 9 steps) on 4 vCPUs (AMD EPYC).", "revPBE single point with band energies, 2 runs (11 atoms, 4×4×4 k-mesh): 3 s (bands at 3 k-points) and 5 s (bands at 50 k-points) on 4 vCPUs (AMD EPYC).", "Together these used 1.7 vCPU-minutes."]}}